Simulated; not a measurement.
{"material": "amorphous Si₉₅B₅ oxynitride with 59% N", "nominal_atomic_percent": {"B": 1.98, "N": 35.63, "O": 24.76, "Si": 37.62}, "how_its_cells_were_made": "The learned potential PET-MAD-S 1.6 cooled 6 melts of about 101 atoms (starting temperature 4000 to 4400 K) at 110 to 120 K/ps, with its pressure corrected to DFT's, to 45% of their starting temperature, and then to 300 K in a few ps. VASP, in r²SCAN+rVV10 without spin, then relaxed each glass's atoms and volume at 0 K. Springs kept the hot anions from pairing. So fast a quench leaves more disorder than a real glass has, and the composition may really crystallise or unmix.", "cell": "Number 3 of 6. One cell's values scatter about the glass's.", "atoms_in_the_cell": {"B": 2, "N": 36, "O": 25, "Si": 38}, "structure": {"method": "A learned potential's quench, last relaxed in r²SCAN+rVV10 by our DFT code.", "cubic_cell_side_angstrom": 10.533, "positions_angstrom": {"B": [[2.86, 5.14, 1.94], [0.9, 1.87, 8.02]], "N": [[9.15, 6.11, 8.58], [5.5, 9.4, 7.6], [10.46, 5.44, 0.61], [9.16, 2.57, 1.87], [6.66, 6.83, 7.26], [5.55, 1.47, 8.64], [5.96, 4.37, 5.2], [10.49, 0.87, 8.52], [7.08, 4.01, 8.4], [1.92, 2.4, 8.92], [1.89, 4.62, 2.9], [5.9, 3.03, 0.3], [2.61, 6.22, 1.02], [5.85, 10.48, 0.03], [3.14, 3.82, 5.13], [3.57, 6.1, 5.92], [8.13, 4.69, 0.39], [4.46, 3.71, 7.44], [4.0, 4.25, 2.08], [8.22, 1.99, 10.07], [6.44, 8.45, 2.07], [2.98, 1.84, 3.34], [8.01, 3.28, 4.42], [1.69, 10.51, 10.37], [1.63, 10.15, 2.58], [8.46, 7.44, 0.46], [5.26, 8.38, 4.9], [0.22, 1.86, 3.96], [9.19, 10.38, 0.31], [3.71, 1.91, 0.39], [9.27, 7.87, 6.48], [3.89, 7.42, 8.89], [7.32, 6.63, 4.37], [10.16, 8.73, 9.03], [9.72, 4.58, 3.15], [0.63, 8.24, 0.82]], "O": [[2.45, 8.07, 4.16], [5.56, 2.06, 3.86], [4.83, 10.46, 2.67], [0.91, 2.1, 6.66], [2.04, 9.52, 8.06], [5.34, 6.62, 0.53], [0.56, 6.79, 2.88], [6.52, 2.06, 6.39], [7.7, 9.09, 5.19], [7.83, 10.43, 8.4], [4.62, 6.68, 3.4], [0.78, 5.42, 5.24], [3.4, 8.53, 6.41], [1.23, 7.16, 7.61], [10.34, 8.92, 4.23], [4.34, 0.33, 5.33], [3.37, 8.63, 0.81], [1.25, 2.09, 1.3], [3.57, 4.33, 9.86], [1.59, 10.45, 5.2], [7.34, 0.61, 2.11], [8.38, 5.2, 6.22], [6.46, 8.2, 9.59], [9.64, 0.25, 5.9], [1.99, 4.61, 7.51]], "Si": [[8.47, 1.23, 1.09], [3.83, 7.36, 4.75], [5.23, 1.51, 10.31], [9.62, 8.73, 0.16], [1.91, 9.37, 1.06], [6.02, 7.57, 3.57], [7.62, 7.54, 5.88], [6.11, 10.11, 1.73], [9.31, 9.25, 5.46], [5.91, 2.83, 7.7], [2.11, 1.62, 10.49], [10.12, 7.43, 7.89], [9.07, 5.98, 10.29], [4.47, 4.57, 5.92], [0.46, 1.07, 5.48], [3.01, 3.72, 8.43], [7.53, 4.97, 4.84], [9.44, 4.26, 1.46], [0.57, 5.38, 3.63], [0.83, 9.99, 8.99], [7.76, 5.47, 7.71], [2.18, 5.04, 5.95], [4.36, 0.97, 3.82], [4.31, 3.55, 0.6], [6.71, 7.6, 0.57], [4.74, 9.48, 6.08], [6.25, 10.43, 8.78], [0.95, 6.65, 1.29], [2.64, 8.03, 7.78], [8.96, 0.68, 9.27], [1.39, 9.29, 4.05], [7.35, 3.47, 10.04], [6.5, 2.75, 4.94], [5.57, 7.79, 8.27], [9.41, 2.91, 3.53], [3.8, 7.17, 0.16], [3.11, 3.55, 3.46], [1.46, 1.34, 2.75]]}}, "density": {"method": "The volume that VASP's r²SCAN+rVV10 gave after the learned potential's quench.", "known_error": "It was 4% from the measured density (root mean square) in 45 oxide glasses and dense films.", "g_per_cm3": 2.83}, "thermal_conductivity": {"method": "Calculated by the harmonic theory of Allen and Feldman, in r²SCAN+rVV10 without spin, by our plane-wave PAW DFT code. That relaxed the cell's atoms again at its volume, to 0.003 eV/Å, and found its force constants by perturbation theory, at 500 eV and Γ. They were interpolated to 4×4×4 wavevectors, with the long-ranged forces of the Born charges. A mode's diffusivity sums its couplings to the others by the heat flux, and we gave that sum's delta function a Gaussian's standard deviation of 1.8 meV, which is four spacings of the lower half of the modes. The modes have Bose–Einstein statistics, and the structure is frozen at every temperature. Anharmonicity, the long free paths of sound waves, any electrons' heat and a film's interfaces are left out.", "known_error": "It usually reads low, and it failed its check on films. For about 55 bulk oxide glasses at room temperature, it gave a median 0.8 of the measured value, and 0.65 to 1.1 for eight in ten. About a quarter of those were measured as diffusivities, which we multiplied by our own heat capacities. For 19 oxide and nitride films the median was 0.8 too, but that range was 0.5 to 1.6, and it predicted the changes between one laboratory's films no better than assuming none. In–Zn and In–Ga–Zn oxides read 0.45 to 0.75, and no oxide of Hf or Zr could be checked. Other temperatures are nearly unchecked, and the cold values can be much lower still, as Si₃N₄'s was at 100 K.", "cautions": ["Some of these results are doubtful; see the notes after them."], "at_300_k_w_per_m_k": 1.17, "along_x_y_and_z_at_300_k_w_per_m_k": [1.18, 1.16, 1.16], "by_temperature_w_per_m_k": {"100 K": 0.441, "150 K": 0.695, "200 K": 0.895, "250 K": 1.05, "300 K": 1.17, "400 K": 1.33, "500 K": 1.43, "600 K": 1.5}, "notes_on_the_results": {"cautions": ["In this cell, halving or doubling the Gaussian changes the value at 100 K by 14%."]}}, "dielectric_response": {"method": "Perturbation theory in r²SCAN+rVV10 by our DFT code, on a shifted 2×2×2 mesh, with the ions' part from the harmonic modes at Γ. One soft mode can dominate that part in a cell.", "known_error": "These weren't themselves checked against measurements. In 356 oxide cells both constants were a median 2% above those of a method in VASP, whose static constant erred by about 25% against measured oxides. That one was 1.6 to 1.8 times too high for five of nine films with much La or Zr, and only 0.4 to 0.6 of the four highest measured constants, those of Nb₂O₅, SrTa₂O₆, LaLuO₃ and a bismuth borate.", "electronic_dielectric_constant": 3.28, "static_dielectric_constant": 6.38, "mean_born_charges_e": {"B": 2.04, "N": -2.24, "O": -1.85, "Si": 3.23}}, "run_times": ["r²SCAN+rVV10 relaxation, perturbation theory with a field and Allen–Feldman sums in our DFT code (101 atoms): 344 s on 16 vCPUs (AMD EPYC)."]}